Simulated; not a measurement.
{"formula": "TiAuSn", "space_group": "P6_3mc", "property": "Bader charges", "method": {"name": "r²SCAN, with Bader's analysis of the density", "program": "our DFT code", "known_error": "In our tests on over 100 crystals, our DFT code's and VASP's mean charges of an element differed by 0.01 e in the median, and by about 0.3 e at most, in perchlorates, where our DFT code's match a calculation with all the electrons."}, "notes": ["A Bader charge is not an oxidation state: in a salt it's usually smaller, and in an alloy it also counts how the atoms share the space.", "Our own script averages the atoms' charges, and gives any maximum of the density on a bond between two like atoms of a non-metal or metalloid to those atoms.", "Electrons between the atoms, as in an electride, count as an atom's unless the density has a maximum there.", "The values leave out spin–orbit coupling.", "The remaining notes are on the crystal's structure and ground state.", "r²SCAN puts grey tin, the reference for Sn, about 0.1 eV per atom too far below white tin, the metal (against the real difference in Mehl et al., arXiv:2010.07168). So a metal's formation energy can be about 0.1 eV too high for each Sn atom, as our fit to measured intermetallics also finds, with a wide scatter. That changes its energy above the hull only where elemental Sn is a competing phase.", "r²SCAN can give a metal moments that are too large, or that the real one lacks, and can choose the wrong order."], "caution": "The crystal's structure or ground state is in some doubt; see the notes after the results.", "structure": {"cell": {"a": 4.566, "c": 6.536}, "sites": [["Ti", "2a", 0, 0, 0], ["Au", "2b", "1/3", "2/3", 0.1857], ["Sn", "2b", "1/3", "2/3", 0.7645]], "relaxed_in": "r²SCAN", "starting_structure": "a guess, made by putting other elements into a known structure and scaling its cell"}, "values": {"mean_charges_e": {"Ti": 1.24, "Au": -1.32, "Sn": 0.09}, "mean_basin_volumes_Å3": {"Ti": 12.9, "Au": 24.8, "Sn": 21.3}}, "ground_state": {"method": "r²SCAN", "program": "our DFT code", "energy_above_hull_meV_per_atom": 112, "magnetic_order": "antiferromagnetic"}, "notes_on_the_results": {"notes": ["The remaining notes are on the crystal's structure and ground state.", "In its magnetic order, a distortion strains the crystal by up to 0.5% and shifts atoms by up to 0.01 Å, which is averaged out in the structure that is given."]}, "run_times": {"this_property": ["Our DFT code, r²SCAN single point with Bader charges (12 atoms, 400 k-points, spin-polarised): 58 s on 16 vCPUs (AMD EPYC)."]}}